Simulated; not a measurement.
{"formula": "Ce", "space_group": "Cmcm", "property": "magnetic ground state among collinear orders", "method": {"name": "r²SCAN", "program": "dft", "known_error": "On compounds of Ce, Yb and the actinides in our tests, it told rightly whether a magnet has a net moment or is an antiferromagnet in 29 of 41, and gave moments to 30 of 43 that have no magnetic order. Its competing phases and elements may have used any of our builds. Put on one zero, their energies agreed within 0.13 meV per atom in nine of ten, but about one magnetic run in fifty ended in another state."}, "notes": ["The moments are spins alone, and a site's is that within a sphere whose radius is about 0.4 of its atom's shortest bond.", "The polarisation is averaged over about 0.1 eV.", "r²SCAN leaves the 4f electron of trivalent Ce at the Fermi level, which can make an insulator a metal. A partly filled 4f shell has several states in r²SCAN, and a calculation can end in one that is up to 0.1 eV per atom above the lowest."], "caution": "Some of these results are doubtful; see the notes after them.", "structure": {"cell": {"a": 3.149, "b": 6.187, "c": 5.207}, "sites": [["Ce", "4c", 0, 0.0963, 0.25]], "relaxed_in": "r²SCAN", "starting_structure": "a calculated one from the Materials Project"}, "values": {"magnetic_order": "ferromagnetic", "kind_of_order_is_decided_in_this_method": false, "net_moment_μB_per_formula_unit": 0.14, "magnetisation_T": 0.063, "site_moments_μB": {"Ce": 0.12}, "spin_polarisation_at_fermi_level_percent": 11, "list_of_orders": [{"order": "parallel spins", "energy_meV_per_magnetic_atom": 0}, {"order": "no moments", "energy_meV_per_magnetic_atom": 0.9}]}, "measured": ["Measured on Ce (phase not stated): ordered moment 0.62 μB (for Ce, 4.2 K, neutron diffraction).", "Measured on Ce (hexagonal, P63/mmc): ordered moment 0.6 μB (for Ce, neutron diffraction)."], "ground_state": {"method": "r²SCAN", "program": "dft", "energy_above_hull_meV_per_atom": 26}, "notes_on_the_results": {"notes": ["By their coarse meshes of k-points, the list's energies can be several meV off.", "Another structure of this formula, a measured one (COD 9010987) in space group Fm-3m, lies 25 meV per atom below the crystal.", "The magnetic order is undecided, since no order with opposed spins was tried. The values are for parallel spins. DFT often gives a metal weak moments that the real one lacks, so this one's may not be real.", "This is the lowest state found from two collinear starts. The list's distances and energies, per Ce, are from rougher runs with fewer k-points, on the structure relaxed from parallel spins. With the two compared states relaxed and with the full k-points, the best other state lies 0.8 meV per Ce higher."]}}